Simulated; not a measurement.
{"formula": "TlSc2PuO8", "space_group": "Cmmm", "property": "magnetic ground state among collinear orders", "method": {"name": "r²SCAN", "program": "dft", "known_error": "On compounds of Ce, Yb and the actinides in our tests, it told rightly whether a magnet has a net moment or is an antiferromagnet in 29 of 41, and gave moments to 30 of 43 that have no magnetic order."}, "notes": ["The moments are spins alone, and a site's is that within a sphere whose radius is about 0.4 of its atom's shortest bond.", "A label such as O2 counts that element's sites, in the structure's order.", "The values with spin–orbit coupling rest on a further run, with no atom moved and the spins started along c. All the others leave it out. A small change in an actinide's spin doesn't show that the coupling matters little.", "A partly filled 5f shell has several states in r²SCAN, and a calculation can end in one that is up to 0.1 eV per atom above the lowest, with another gap and another ranking of the magnetic orders.", "The moments on plutonium are the spins alone, without the orbital moment, which opposes the spin and is usually as large or larger. The real moments on plutonium, and their order, may be quite different, or they may vanish.", "r²SCAN puts the filled 5f levels of plutonium too high and the empty ones too low, so the real gap may be much wider than r²SCAN's, as it was by 1.5 to 2 eV in our tests of three dioxides.", "With spin–orbit coupling a gap in r²SCAN is usually too narrow, so it needn't be nearer the real one than the gap without."], "caution": "Some of these results are doubtful; see the notes after them.", "values": {"magnetic_order": "antiferromagnetic", "kind_of_order_is_decided_in_this_method": true, "net_moment_μB_per_formula_unit": 0.0, "site_moments_μB": {"Pu": [1.17, -1.17], "O2": [0.06, -0.06], "O3": [0.06, -0.06]}, "with_spin_orbit": {"sizes_of_spin_moments_μB": {"Pu": 1.07}}, "without_it_on_the_same_k_points": {"sizes_of_spin_moments_μB": {"Pu": 1.17}}, "list_of_orders": [{"order": "the ground state's order (spins opposed in half of the Pu–Pu pairs at 4.82 Å and none at 6.75 Å)", "energy_meV_per_magnetic_atom": -2.2}, {"order": "spins opposed in half of the Pu–Pu pairs at 4.82 Å and all at 6.75 Å", "energy_meV_per_magnetic_atom": -2.1}, {"order": "spins opposed in none of the Pu–Pu pairs at 4.82 Å and all at 6.75 Å", "energy_meV_per_magnetic_atom": 0.0}, {"order": "parallel spins", "energy_meV_per_magnetic_atom": 0}, {"order": "spins opposed in all of the Pu–Pu pairs at 4.82 Å and all at 6.75 Å", "energy_meV_per_magnetic_atom": 0.1}]}, "structure": {"cell": {"a": 6.682, "b": 6.953, "c": 6.746}, "sites": [["Tl", "2a", 0, 0, 0], ["Sc", "4l", 0, 0.5, 0.243], ["Pu", "2d", 0, 0, 0.5], ["O", "4g", 0.3104, 0, 0], ["O", "4h", 0.2973, 0, 0.5], ["O", "8n", 0, 0.1997, 0.2849]], "relaxed_in": "r²SCAN", "starting_structure": "a calculated one from the Alexandria database"}, "ground_state": {"method": "r²SCAN", "program": "dft", "energy_above_hull_meV_per_atom": 80}, "notes_on_the_results": {"notes": ["By their coarse meshes of k-points, the list's energies can be several meV off.", "Spins are opposed in half of the Pu–Pu pairs at 4.82 Å and in all at 6.68 Å. The spins form alternating (110) layers, 4.8 Å apart.", "This is the lowest state found from seven collinear starts. The list's distances and energies, per Pu, are from rougher runs with fewer k-points, on the structure relaxed from parallel spins. With the full k-points, and relaxed only where that promised a gain, this state lies 2.2 meV per Pu below parallel spins. Relaxing this order promised next to no gain, so its structure is the one to which the parallel start relaxed. The list leaves out further states, from +0.2 up."]}}